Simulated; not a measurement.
{"formula": "Na4Ce3MnSe8", "space_group": "R-3m", "property": "electric field gradients and quadrupole couplings", "method": {"name": "r²SCAN+rVV10", "program": "dft", "known_error": "In our tests on 74 crystals, none a known magnet or with a U, 83 quadrupole couplings lay typically 10% from the measured ones, but small ones can be far off, and in four salts with nearly degenerate d orbitals Fe's Mössbauer splittings were mostly 1.6 to 3 times too large."}, "notes": ["The gradients are for atoms at rest. Vzz is the tensor's principal value of largest size. A coupling is the size of eQVzz/h, for the isotope's tabulated quadrupole moment Q (Stone, IAEA, INDC(NDS)-0833, 2021). A site's number counts its element's sites in the structure's order.", "Spin–orbit coupling is left out, which can move the gradients at and beside Ce. In our tests it moved some heavy elements' by next to nothing, and Bi's in Bi₂Se₃ by over half.", "The gradients are those of the magnetic state, whose order, uneven filling of the orbitals or slight distortion can give a site a gradient or an asymmetry that the structure's symmetry forbids. Where it makes a site's atoms differ, the largest is given. An NQR line leaves out the hyperfine field of that order, which would split it.", "The remaining notes are on the crystal's structure and ground state.", "r²SCAN leaves the 4f electron of trivalent Ce at the Fermi level, which can make an insulator a metal. A partly filled 4f shell has several states in r²SCAN, and a calculation can end in one that is up to 0.1 eV per atom above the lowest.", "Without a U, r²SCAN+rVV10 can turn an insulating sulfide or selenide with moments into a metal, as r²SCAN did GaV₄S₈ in our tests, though most such metals had no gap in HSE06 either.", "r²SCAN+rVV10 can give a metal moments that are too large, or that the real one lacks, and can choose the wrong order."], "caution": "Some of these results are doubtful; see the notes after them.", "structure": {"cell": {"a": 8.341, "c": 20.536}, "sites": [["Na", "3a", 0, 0, 0], ["Na", "9e", 0.5, 0, 0], ["Ce", "9d", 0.5, 0, 0.5], ["Mn", "3b", 0, 0, 0.5], ["Se", "6c", 0, 0, 0.2473], ["Se", "18h", 0.1614, 0.8386, 0.577]], "relaxed_in": "r²SCAN+rVV10", "starting_structure": "a calculated one from the Alexandria database"}, "values": {"sites": {"Na1": {"Vzz_1e21_V_per_m2": -0.08, "asymmetry": 0.0, "Vzz_axis": "along c", "isotope": "23Na", "quadrupole_coupling_size_MHz": 0.202, "highest_NQR_line_MHz": 0.101}, "Na2": {"Vzz_1e21_V_per_m2": -0.14, "asymmetry": 0.44, "Vzz_axis": "at 77° to its shortest bond (to Se)", "isotope": "23Na", "quadrupole_coupling_size_MHz": 0.364, "highest_NQR_line_MHz": 0.188}, "Ce": {"Vzz_1e21_V_per_m2": null}, "Mn": {"Vzz_1e21_V_per_m2": 0.44, "asymmetry": 0.0, "isotope": "55Mn", "quadrupole_coupling_size_MHz": 3.53, "highest_NQR_line_MHz": 1.06}, "Se1": {"Vzz_1e21_V_per_m2": 0.83, "asymmetry": 0.0}, "Se2": {"Vzz_1e21_V_per_m2": 5.82, "asymmetry": 0.18}}}, "ground_state": {"method": "r²SCAN+rVV10", "program": "dft", "energy_above_hull_meV_per_atom": 14, "magnetic_order": "ferromagnetic", "kind_of_order_is_decided_in_this_method": false}, "notes_on_the_results": {"notes": ["In 10²¹ V/m², Vzz comes out as +3.38 (asymmetry 0.76) at Ce. That isn't given as a value, since the f shell may be partly filled, and this calculation can't be relied on for which of its orbitals are filled.", "At Mn, Se1 and Se2, a coarser mesh of k-points may change the gradient by up to a quarter, or by 0.04 × 10²¹ V/m² where it is small.", "The remaining notes are on the crystal's structure and ground state.", "The magnetic order is undecided, since the lowest states are too close to rank with confidence.", "The ground state's Fermi level lies less than 0.1 eV below a gap of about 0.7 eV, with 1 hole between them for every 16 atoms."]}, "run_times": {"this_property": ["r²SCAN+rVV10 single point with electric field gradients, 2 runs (16 atoms, spin-polarised): 3.2 min (6×6×6 k-mesh) and 7.1 min (8×8×8 k-mesh) on 16 vCPUs (Intel Xeon)."]}}